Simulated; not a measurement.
{"formula": "C6H6N2O", "space_group": "P2_1/c", "property": "effective masses", "method": {"name": "r²SCAN+rVV10 without spin–orbit coupling or phonons, as the bare bands' conductivity masses, averaged over each edge's carriers at 300 K", "program": "The DFT code and BoltzTraP2 26.3.1"}, "notes": ["A carrier's mass is the harmonic mean over directions.", "The distance to the next band is the least at one k-point, among the states within 0.1 eV of the edge.", "Coordinates of k are in the reciprocal axes of the conventional cell.", "The remaining notes are on the crystal's structure and ground state.", "In a crystal of molecules, the gap in r²SCAN+rVV10 was typically 35 to 45% narrower than by G₀W₀ in our tests."], "values": {"electron_mass_mₑ": 8.4, "electron_masses_by_direction_mₑ": {"at 16° from a": 4.5, "along b": 12, "at 16° from the normal to the ab plane": 20}, "electron_density_of_states_mass_mₑ": 9.1, "effective_density_of_conduction_states_at_300_K_per_cm3": 6.9e+20, "conduction_bottom_at": "zone-boundary point k = (0.5, 0, 0)", "distance_to_the_next_conduction_band_eV": 0.0, "hole_mass_mₑ": 8.3, "hole_masses_by_direction_mₑ": {"along b": 5.6, "at 3° from c": 6.3, "at 3° from the normal to the bc plane": 46}, "hole_density_of_states_mass_mₑ": 8.8, "effective_density_of_valence_states_at_300_K_per_cm3": 6.5e+20, "valence_top_at": "zone-boundary point k = (0.5, 0, 0)", "distance_to_the_next_valence_band_eV": 0.0}, "structure": {"cell": {"a": 9.992, "b": 5.662, "c": 9.882, "beta": 100.2}, "sites": [["C", "4e", 0.0877, 0.0691, 0.1735], ["C", "4e", 0.1567, 0.1872, 0.5147], ["C", "4e", 0.1866, 0.5974, 0.66], ["C", "4e", 0.2556, 0.1543, 0.9903], ["C", "4e", 0.2728, 0.5539, 0.5663], ["C", "4e", 0.3776, 0.7279, 0.5411], ["H", "4e", 0.0176, 0.0356, 0.2437], ["H", "4e", 0.1414, 0.0205, 0.46], ["H", "4e", 0.1932, 0.7592, 0.7194], ["H", "4e", 0.3197, 0.1929, 0.9154], ["H", "4e", 0.4082, 0.6517, 0.2408], ["H", "4e", 0.494, 0.4992, 0.1261], ["O", "4e", 0.4094, 0.7569, 0.9251], ["N", "4e", 0.0733, 0.2276, 0.6041], ["N", "4e", 0.433, 0.6354, 0.1458]], "relaxed_in": "r²SCAN+rVV10", "starting_structure": "a measured one from the Crystallography Open Database"}, "ground_state": {"method": "r²SCAN+rVV10", "program": "dft", "energy_above_hull_meV_per_atom": 181, "magnetic_order": "none"}, "notes_on_the_results": {"notes": ["The remaining notes are on the crystal's structure and ground state.", "Its volume ends 5% smaller than in the measured structure from which it began. The calculation leaves out thermal and zero-point expansion."], "on_the_method": {"known_error": "We have no test on crystals of molecules or on bands as narrow as its electrons' and holes', whose masses depend strongly on the functional, and whose real carriers often hop as small polarons."}}, "run_times": {"this_property": ["r²SCAN+rVV10 single point with band energies, 5 runs (60 atoms, 16 k-points): from 14 s (bands at 39 k-points) to 44 s (bands at 320 k-points) on 16 vCPUs (AMD EPYC), summing to 2.4 min.", "BoltzTraP2, band interpolation and Boltzmann transport (60 atoms, 8 bands, 367 irreducible k-points): 5 s on 4 vCPUs (AMD EPYC).", "Together these used 39 vCPU-minutes."]}}